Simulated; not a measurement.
{"formula": "MgSc2V2O8", "space_group": "C2", "property": "Bader charges", "method": {"name": "r²SCAN+U (U = 1 eV on V), with Bader's analysis of the density", "program": "our DFT code", "known_error": "In our tests on over 100 crystals, our DFT code's and VASP's mean charges of an element differed by 0.01 e in the median, and by about 0.3 e at most, in perchlorates, where our DFT code's match a calculation with all the electrons."}, "notes": ["A Bader charge is not an oxidation state: in a salt it's usually smaller, and in an alloy it also counts how the atoms share the space.", "Our own script averages the atoms' charges, and gives any maximum of the density on a bond between two like atoms of a non-metal or metalloid to those atoms.", "The remaining notes are on the crystal's structure and ground state.", "r²SCAN+U can choose the wrong magnetic order, or give one to a crystal that really has none.", "A U can give moments to a compound with one d electron that really has none, as it does the metal SrVO₃, and VO₂, whose ions really pair."], "caution": "The crystal's structure or ground state is in some doubt; see the notes after the results.", "values": {"mean_charges_e": {"Mg": 1.75, "Sc": 2.11, "V": 2.19, "O": -1.29}, "mean_basin_volumes_Å3": {"Mg": 5.5, "Sc": 8.8, "V": 7.0, "O": 15.8}}, "structure": {"cell": {"a": 6.121, "b": 14.145, "c": 4.856, "beta": 128.62}, "sites": [["Mg", "2a", 0, 0, 0], ["Sc", "2a", 0, 0.3222, 0], ["Sc", "2b", 0, 0.6629, 0.5], ["V", "2a", 0, 0.8046, 0], ["V", "2b", 0, 0.1639, 0.5], ["O", "4c", 0.1892, 0.0812, 0.4232], ["O", "4c", 0.2207, 0.8966, 0.007], ["O", "4c", 0.2389, 0.2033, 0.976], ["O", "4c", 0.2377, 0.7715, 0.4794]], "relaxed_in": "r²SCAN+U (U = 1 eV on V)", "starting_structure": "a calculated one from the Materials Project"}, "ground_state": {"method": "r²SCAN+U", "program": "our DFT code", "energy_above_hull_meV_per_atom": 83, "magnetic_order": "ferromagnetic", "kind_of_order_is_decided_in_this_method": false}, "notes_on_the_results": {"notes": ["The remaining notes are on the crystal's structure and ground state.", "Learned potentials relaxed some other structures of this formula and put them higher, and DFT didn't calculate them, so one may still be lower.", "The magnetic order is undecided, since the lowest states are too close to rank with confidence."]}, "run_times": {"this_property": ["Our DFT code, r²SCAN+U single point with Bader charges (13 atoms, 384 k-points, spin-polarised): 47 s on 16 vCPUs (AMD EPYC)."]}}